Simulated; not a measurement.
{"formula": "Cu2ScTe3", "space_group": "C2/m", "property": "optical response and colour of a metal", "method": {"name": "r²SCAN+rVV10", "program": "dft", "known_error": "In our tests on 21 metals, its reflectance near 633 nm missed the measured one by 4 percentage points in the median, but by 19 to 28 in copper, TiN and AuAl₂, and in an earlier test by 38 in VN."}, "notes": ["The spectrum is that of independent particles, without local fields or spin–orbit coupling. The free electrons' damping isn't calculated, but taken as 0.1 eV. The transitions between bands are smeared by 0.1 eV, and their lifetimes, which would smooth peaks and dips, are left out.", "A reflectance is a flat surface's at normal incidence, and the colour is that of its mirror reflection in daylight. They and ε are means over polarisations. The film is free-standing and has that mean ε, and the sunlight is AM1.5G. The sphere is far smaller than the wavelength, and a value for a range is a mean over photon energy.", "r²SCAN+rVV10 puts the filled d bands of Cu too high, so any transitions from them begin too low, in a true metal by some tenths of an eV.", "The lowest plasmon is taken as the first energy at which ε₁ rises through zero with an ε₂ under 2, or under 5 if that zero is sharp. The strongest peak of energy loss can lie far higher. Over 8 eV ε₁ often grazes zero, so the plasmon can be many eV wide, and another zero could have counted. Its energy hasn't been tested against measurement."], "structure": {"cell": {"a": 20.52, "b": 3.982, "c": 7.3, "beta": 98.03}, "sites": [["Cu", "4i", 0.0461, 0, 0.1503], ["Cu", "4i", 0.2882, 0, 0.5788], ["Sc", "4i", 0.348, 0, 0.9561], ["Te", "4i", 0.0794, 0, 0.8232], ["Te", "4i", 0.251, 0, 0.2272], ["Te", "4i", 0.4147, 0, 0.6371]], "relaxed_in": "r²SCAN+rVV10", "starting_structure": "a calculated one from the Alexandria database"}, "values": {"unscreened_plasma_energy_of_free_electrons_eV": 2.54, "least_unscreened_plasma_energy_over_polarisations_eV": 1.8, "polarisation_of_plasmon_and_onset": "in the direction in which the crystal conducts best", "lowest_plasmon_eV": 16.05, "interband_onset_eV": null, "reflectance_percent": {"450 nm": 33, "550 nm": 33, "633 nm": 32, "650 nm": 31}, "permittivity_at_633_nm": {"ε1": 7.8, "ε2": 7.0}, "interband_ε2": {"0.5 eV": 30, "0.75 eV": 16, "1 eV": 7.0, "1.25 eV": 3.4, "1.5 eV": 4.6, "2 eV": 7.0, "3 eV": 8.5, "5 eV": 7.6}, "colour_CIELAB": {"L*": 64, "a*": -2, "b*": 0, "C*": 2}, "sunlight_absorbed_by_an_opaque_piece_percent": 64, "daylight_through_a_10_nm_film_percent": 45, "width_of_hyperbolic_range_eV": 0.0, "absorption_of_a_small_sphere_in_water_um2_per_um3": {"400 to 700 nm": 13, "700 to 1350 nm": 10}, "mean_interband_ε2_from_800_to_2500_nm": 10}, "ground_state": {"method": "r²SCAN+rVV10", "program": "dft", "energy_above_hull_meV_per_atom": 9, "magnetic_order": "none"}, "notes_on_the_results": {"notes": ["The free electrons' plasma energy is 2.54 eV (3.4 along b, 2.1 at 18° from a and 1.8 at 26° from c). The plasmon is given for light polarised in the direction in which the crystal conducts best. That polarisation's ε₁ first rises through zero at 1.31 eV, but with an ε₂ of 4.8 that is too damped to count as a plasmon. With such a loss a zero counts only if its width is under a fifth of its energy, and this one's width is 0.32 eV. The lowest zero that is sharp, or has little loss, is the plasmon at 16.05 eV.", "Up to 8 eV, the mean ε₂ of the transitions between bands has a local peak of 8.6 at 2.9 eV. For light polarised in the direction in which the crystal conducts best, the ε₂ of the transitions between bands is already over 1 at 0.3 eV, the lowest energy that is looked at, so no onset is given. A clear window, in which it stays under 1 just above the plasmon, is looked for only where the plasmon lies under 5 eV.", "At 633 nm, depending on the polarisation, the reflectance runs from 30 to 35%, a contrast of 5 points.", "Between 0.5 and 5 eV, a small sphere of it in water absorbs with its most prominent peak at 1.03 eV, where its cross-section for each volume is 14 μm² per μm³ and ε is −1.0 + 4.0i for the polarisation that absorbs most. By 5 eV that cross-section has risen further, to 38. The sphere's plasmon needs ε₁ near −3.5 and a small ε₂.", "From 6.10 eV to 6.47 eV, ε₁ is negative for one polarisation and positive for another, and that is the widest of several such stretches. But to count as hyperbolic it has to be larger in size than ε₂ in both, and no such range is 0.05 eV wide. Within that stretch it comes nearest at 6.28 eV, where ε is −0.60 + 7.9i nearly perpendicular to the ab plane and 1.6 + 6.7i along b."]}, "run_times": {"this_property": ["r²SCAN+rVV10 single point with independent-particle optics (12 atoms, 225 k-points, 190 bands, k·p interpolation between the k-points): 82 s on 16 vCPUs (AMD EPYC)."]}}